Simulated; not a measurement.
{"formula": "TaMn4Ru", "space_group": "F-43m", "property": "Bader charges", "method": {"name": "r²SCAN, with Bader's analysis of the density", "program": "our DFT code", "known_error": "In our tests on over 100 crystals, our DFT code's and VASP's mean charges of an element differed by 0.01 e in the median, and by about 0.3 e at most, in perchlorates, where our DFT code's match a calculation with all the electrons."}, "notes": ["Sites are numbered by element in the order of the structure's list, and are given only where an element's atoms differ by 0.05 e or more.", "A range is over the atoms of one site, which the magnetic order or its distortion makes unlike.", "A Bader charge is not an oxidation state: in a salt it's usually smaller, and in an alloy it also counts how the atoms share the space.", "Our own script averages the atoms' charges, and gives any maximum of the density on a bond between two like atoms of a non-metal or metalloid to those atoms.", "Electrons between the atoms, as in an electride, count as an atom's unless the density has a maximum there.", "The values leave out spin–orbit coupling.", "The remaining notes are on the crystal's structure and ground state.", "r²SCAN can give a metal moments that are too large, or that the real one lacks, and can choose the wrong order."], "caution": "The crystal's structure or ground state is in some doubt; see the notes after the results.", "values": {"mean_charges_e": {"Ta": 1.01, "Mn": -0.05, "Ru": -0.83}, "charges_of_unlike_sites_e": {"Mn": {"from": -0.09, "to": 0.0}}, "mean_basin_volumes_Å3": {"Ta": 14.7, "Mn": 11.8, "Ru": 18.2}}, "structure": {"cell": {"a": 6.846}, "sites": [["Ta", "4a", 0, 0, 0], ["Mn", "16e", 0.6246, 0.6246, 0.6246], ["Ru", "4c", 0.25, 0.25, 0.25]], "relaxed_in": "r²SCAN", "starting_structure": "a calculated one from the Alexandria database"}, "ground_state": {"method": "r²SCAN", "program": "our DFT code", "energy_above_hull_meV_per_atom": 160, "magnetic_order": "ferrimagnetic", "kind_of_order_is_decided_in_this_method": false}, "notes_on_the_results": {"notes": ["The remaining notes are on the crystal's structure and ground state.", "The magnetic order is undecided, since the lowest states are too close to rank with confidence.", "In its magnetic order, a distortion strains the crystal by up to 2.7% and shifts atoms by up to 0.02 Å, which is averaged out in the structure that is given."]}, "run_times": {"this_property": ["Our DFT code, r²SCAN single point with Bader charges (6 atoms, 10×10×10 k-mesh, spin-polarised): 2.4 min on 4 vCPUs (AMD EPYC)."]}}